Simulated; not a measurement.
{"formula": "ZrTi2Ni4As4", "space_group": "Pm", "property": "relaxed structure and formation energy", "method": {"name": "r²SCAN", "program": "dft", "known_error": "On compounds other than oxides and halides in our tests, it missed measured formation enthalpies by 0.06 eV per atom and volumes by 1.6% on average. Its competing phases and elements may have used any of our builds. Put on one zero, their energies agreed within 0.13 meV per atom in nine of ten, but about one magnetic run in fifty ended in another state."}, "notes": ["A learned potential took the relaxation's first steps, and DFT finished it. No distortion of lower symmetry was looked for, except any that an order of spins or orbitals brings, so the crystal may be unstable against one.", "The hull is built from a list of measured and predicted phases of these elements, in the same method. Most of those were relaxed by a learned potential and then loosely by DFT, which in a few left the potential's cell as it was.", "In our tests the cohesive energies of 22 transition metals missed by 0.4 eV per atom on average, and a compound carries its elements' errors in proportion.", "The states at the Fermi level are averaged over about 0.1 eV.", "A label such as Ti1 counts that element's sites, in the structure's order.", "Our list of phases has no other structure of this formula, so none was compared."], "structure": {"cell": {"a": 6.33, "b": 3.722, "c": 7.055, "beta": 89.98}, "sites": [["Zr", "1a", 0, 0, 0], ["Ti", "1a", 0.4918, 0, 0.1438], ["Ti", "1b", 0.5422, 0.5, 0.5128], ["Ni", "1a", 0.406, 0, 0.7644], ["Ni", "1a", 0.8845, 0, 0.3797], ["Ni", "1b", 0.1712, 0.5, 0.2693], ["Ni", "1b", 0.6604, 0.5, 0.8834], ["As", "1a", 0.2581, 0, 0.4558], ["As", "1a", 0.7767, 0, 0.691], ["As", "1b", 0.2913, 0.5, 0.9369], ["As", "1b", 0.7759, 0.5, 0.2067]], "relaxed_in": "r²SCAN", "before_relaxation": {"source": "a calculated one from the Open Quantum Materials Database", "space_group": "Pm", "cell": {"a": 6.311, "b": 3.734, "c": 7.123, "beta": 90.1}, "sites": [["Zr", "1a", 0, 0, 0], ["Ti", "1a", 0.4911, 0, 0.1389], ["Ti", "1b", 0.5456, 0.5, 0.5083], ["Ni", "1a", 0.4082, 0, 0.7579], ["Ni", "1a", 0.8854, 0, 0.3774], ["Ni", "1b", 0.1757, 0.5, 0.2642], ["Ni", "1b", 0.6636, 0.5, 0.8791], ["As", "1a", 0.2622, 0, 0.4498], ["As", "1a", 0.782, 0, 0.6868], ["As", "1b", 0.2908, 0.5, 0.9294], ["As", "1b", 0.7748, 0.5, 0.2033]]}}, "values": {"formation_energy_eV_per_atom": -0.776, "energy_above_hull_meV_per_atom": 29, "cohesive_energy_eV_per_atom": 4.88, "band_gap_eV": 0.0, "states_at_fermi_level_per_eV_per_atom": 0.23, "unenhanced_sommerfeld_coefficient_mJ_per_K2_per_mol_of_atoms": 0.55, "density_g_per_cm3": 7.21, "volume_Å3_per_atom": 15.11, "magnetic_order": "none", "dimensions_of_bonding": 3, "is_polar": true, "nearest_neighbours_Å": {"Ni–As": 2.3, "Zr–As": 2.6, "Ti–As": 2.62}, "neighbours": {"Zr": "5 As (1 at 2.60, 2 at 2.66 and 2 at 2.76 Å), 6 Ni at 2.78 to 3.06 Å and 2 Ti at 3.27 and 3.37 Å [1 more As at 3.61 Å]", "Ti1": "5 As (2 at 2.63, 1 at 2.65 and 2 at 2.68 Å), 6 Ni at 2.73 to 2.99 Å, 2 Ti at 3.22 Å and 2 Zr at 3.27 and 3.37 Å", "Ti2": "5 As (3 at 2.62 and 2 at 2.69 Å), 6 Ni at 2.71 to 3.01 Å and 2 Ti at 3.22 Å [1 more As at 3.39 Å]", "Ni1 and Ni2": "4 As at 2.30 to 2.43 Å, 2 Ni at 2.60 to 2.71 Å, 3 Ti at 2.71 to 3.01 Å and 1 Zr at 2.78 to 3.06 Å [NiAs₄ tetrahedron, angles 94 to 115°]", "Ni3 and Ni4": "4 As at 2.34 to 2.54 Å, 2 Ni at 2.60 to 2.71 Å, 2 Zr at 2.87 to 2.96 Å and 3 Ti at 2.72 to 2.91 Å [NiAs₄ tetrahedron, angles 98 to 117°]", "As1": "4 Ni (2 at 2.34, 1 at 2.37 and 1 at 2.43 Å) and 3 Ti (2 at 2.62 and 1 at 2.65 Å)", "As2": "4 Ni (1 at 2.30, 1 at 2.40 and 2 at 2.42 Å), 1 Zr at 2.60 Å and 2 Ti at 2.69 Å", "As3": "4 Ni (2 at 2.34, 1 at 2.37 and 1 at 2.47 Å), 2 Zr at 2.66 Å and 2 Ti at 2.68 Å", "As4": "4 Ni (2 at 2.33, 1 at 2.40 and 1 at 2.54 Å), 3 Ti (1 at 2.62 and 2 at 2.63 Å) and 2 Zr at 2.76 Å"}, "shortest_distances_of_other_pairs_Å": {"Zr–Zr": 3.72}, "lowest_mixture_of_other_formulas": [{"formula": "Ti3Ni4As4", "space_group": "Pm", "share_of_atoms": 0.5, "formation_energy_eV_per_atom": -0.76, "structure_is_from": "OQMD"}, {"formula": "Zr2Ni3As3", "space_group": "Pnma", "share_of_atoms": 0.364, "formation_energy_eV_per_atom": -0.861, "structure_is_from": "OQMD"}, {"formula": "TiNiAs", "space_group": "Pnma", "share_of_atoms": 0.136, "formation_energy_eV_per_atom": -0.826, "structure_is_from": "the Materials Project"}], "energy_above_that_mixture_meV_per_atom": 29}, "notes_on_the_results": {"notes": ["Through its 5 As, Zr shares edges with 2 Zr, 2 Ti and 6 Ni, and corners with 8 Ti and 8 Ni. Through its 5 As, Ti1 shares edges with 2 Zr, 4 Ti and 6 Ni, and corners with 4 Zr and 8 Ni. Through its 5 As, Ti2 shares edges with 4 Ti and 6 Ni, and corners with 4 Zr and 8 Ni. Through its 4 As, each Ni shares edges with 1 to 2 Zr, 3 Ti and 2 Ni, and corners with 0 to 3 Zr, 3 to 5 Ti and 8 Ni (Ni–As–Ni 101 to 129°).", "The formation energy is relative to ω-Zr (lower in r²SCAN than its usual form), ω-Ti (lower in r²SCAN than its usual form), ferromagnetic fcc Ni and black As (not its usual form).", "No lower state came from starting with parallel or opposed spins."]}, "run_times": {"relaxation_and_ground_state": ["The learned potential PET-OMat, first guess at the structure, which DFT may not use (11 atoms): 8 s on 4 vCPUs (AMD EPYC).", "r²SCAN single point, 5 runs (11 atoms): from 21 s (216 k-points, light settings) to 30 s (200 k-points, light settings) on 4 vCPUs (AMD EPYC), summing to 2.1 min.", "r²SCAN single point, 9 runs: from 12 s (11 atoms, 192 k-points, spin-polarised, light settings) to 53 s (22 atoms, 100 k-points, spin-polarised, light settings) on 16 vCPUs (AMD EPYC), summing to 3.8 min.", "r²SCAN relaxation (11 atoms, 216 k-points, 5 steps): 21 s on 16 vCPUs (AMD EPYC).", "r²SCAN single point with band energies (11 atoms, 270 k-points, bands at 378 k-points): 28 s on 16 vCPUs (AMD EPYC).", "Together these used 83 vCPU-minutes."]}}